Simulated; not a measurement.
{"material": "amorphous Y₇₆Al₁₆Si₈ oxide", "family": "amorphous high-κ oxides", "design": {"base": "Y", "second": "Al", "second_percent": 16, "third": "Si", "third_percent": 8, "fourth": null, "fourth_percent": 0, "nitrogen": 0}, "nominal_atomic_percent": {"Al": 6.3, "O": 60.63, "Si": 3.15, "Y": 29.92}, "method": "One cell of this glass, which learned potentials quenched from the melt and DFT then relaxed. One cell's values scatter about the glass's. Springs kept the hot anions from pairing. So fast a quench leaves more disorder than a real glass has, and the composition may really crystallise or unmix. VASP then calculated the cells in r²SCAN+rVV10 at one k-point, without spin. A cell counts as relaxed if no force is over 0.15 eV/Å. A learned potential proposes how the ions follow a strain or a field, and directions in which it slides are pinned. That can leave one cell's modulus a fifth too high. The moduli are Voigt's averages, an upper bound. Neighbours are counted within 1.32 times the cation's usual distance to its three nearest anions, and their means are over the cations. The mean bond length averages each kind of bond's median. The formation energy is from the elements' crystals and molecules, whose runs had their own cutoff and k-meshes, with no correction. The electrons' responses are plain r²SCAN's. The spectrum is of independent electrons on a finer mesh, with the empty bands raised by HSE06's shift. Tauc's line is fitted where α is 30,000 to 200,000 per cm, and no gap is given where it ends well below the cells' lowest transitions. The index is at 633 nm, from ε∞ in a finite field, with that spectrum's dispersion.", "check_against_measurements": {"summary": "Against measurements on dense films and bulk glasses of oxides and oxynitrides, this method's mean error, and its root-mean-square error in a change, were: density 1% low and 5% (45 cases); Young's modulus 18% low and 21% (29 cases); index 1% high and 3% (34 cases); dielectric constant κ 3% low and 37% (76 cases); Tauc gap 13% low and 23% (31 cases, and 1 with no value). Over amorphous materials of all sorts, they were 1% high and 2% for 50 bond lengths, and 1% high and 13% for 53 coordination numbers. No formation energy or thermal conductivity was compared.", "properties": {"density": {"bar": "met", "least_change_taken_as_resolved": "12%"}, "Young's modulus": {"bar": "missed, with an error in a change of 21% (23% among films), against a bar of 11% and 64% for predicting no change", "least_change_taken_as_resolved": "26%"}, "refractive index": {"bar": "missed, with an error in a change of 4.1% among films, against a bar of 3.5% and 19% for predicting no change", "least_change_taken_as_resolved": "7%"}, "dielectric constant κ": {"bar": "missed, with an error in a change of 37% (45% among films), against a bar of 15% and 90% for predicting no change", "least_change_taken_as_resolved": "57%"}, "Tauc gap": {"bar": "missed, with an error in a change of 23%, against a bar of 9% and 39% for predicting no change", "least_change_taken_as_resolved": "26%"}, "mean bond length": {"bar": "missed, with an error in a change of 2.7% among films, against a bar of 2% and 22% for predicting no change", "least_change_taken_as_resolved": "4%"}, "mean coordination number": {"bar": "missed, with an error in a change of 13% (15% among films), against a bar of 10% and 69% for predicting no change", "least_change_taken_as_resolved": "17%"}}}, "atoms_in_the_cell": {"Al": 6, "O": 60, "Si": 3, "Y": 30}, "density_g_per_cm3": 4.807, "youngs_modulus_gpa": 112.074, "mean_coordination": 5.872, "mean_bond_length_angstrom": 2.215, "formation_energy_ev_per_atom": -3.68, "static_dielectric_constant": 16.934, "refractive_index": 1.929, "tauc_gap_ev": 5.348, "bulk_modulus_gpa": 103.864, "shear_modulus_gpa": 42.447, "electronic_dielectric_constant": 3.624, "hse06_gap_between_levels_at_gamma_ev": 4.989, "failures": [], "structure_from_the_learned_potential": {"cubic_cell_side_angstrom": 11.026, "positions_angstrom": {"Al": [[9.554, 3.949, 7.268], [10.799, 2.902, 10.234], [3.084, 0.624, 1.146], [4.216, 9.649, 9.935], [6.499, 0.157, 6.059], [8.529, 9.404, 0.381]], "O": [[8.881, 4.594, 5.642], [4.516, 7.582, 1.18], [9.835, 4.735, 2.689], [1.571, 4.66, 3.324], [0.97, 6.926, 9.454], [5.502, 8.476, 9.817], [3.524, 7.444, 7.873], [1.928, 10.174, 5.289], [8.105, 10.501, 10.063], [7.478, 7.243, 4.942], [8.167, 2.175, 10.311], [7.288, 9.812, 5.259], [4.161, 2.875, 4.463], [9.883, 3.94, 9.135], [5.378, 5.264, 5.584], [6.75, 0.139, 7.788], [5.262, 8.444, 4.195], [3.029, 1.935, 9.259], [10.411, 5.598, 7.449], [0.293, 8.323, 6.657], [10.391, 7.216, 4.213], [8.075, 5.095, 11.016], [2.8, 5.602, 0.742], [3.261, 2.353, 1.332], [7.233, 9.777, 1.548], [5.823, 2.915, 0.32], [10.069, 9.43, 1.225], [4.498, 10.865, 0.194], [1.48, 4.539, 6.073], [10.548, 2.802, 0.938], [3.704, 10.383, 8.404], [7.28, 6.869, 2.06], [2.693, 8.957, 10.425], [2.095, 7.649, 2.267], [0.023, 1.515, 9.178], [10.702, 6.511, 0.665], [10.065, 10.797, 3.894], [3.244, 10.788, 2.679], [8.076, 2.963, 7.573], [2.59, 7.202, 5.379], [5.879, 0.733, 2.534], [1.311, 3.757, 10.319], [4.128, 5.744, 2.95], [4.746, 0.072, 5.821], [6.856, 3.948, 3.231], [8.599, 1.32, 1.882], [2.322, 1.55, 6.661], [1.467, 0.204, 0.546], [0.123, 9.526, 9.182], [8.314, 7.91, 10.506], [5.074, 5.403, 9.996], [10.609, 2.641, 6.552], [5.464, 3.368, 7.75], [9.161, 8.157, 7.924], [7.321, 5.987, 8.425], [9.918, 10.584, 7.175], [7.244, 1.421, 5.137], [0.815, 1.82, 3.864], [2.935, 4.915, 8.416], [5.86, 8.283, 6.792]], "Si": [[10.456, 9.156, 7.762], [6.457, 8.424, 5.29], [3.343, 6.668, 1.872]], "Y": [[6.867, 3.485, 5.745], [7.933, 0.074, 3.459], [3.185, 6.818, 9.892], [8.849, 1.109, 8.539], [9.631, 6.192, 9.575], [5.175, 5.821, 7.682], [7.215, 8.975, 8.593], [3.604, 3.643, 10.488], [3.652, 9.065, 6.445], [0.792, 4.676, 1.343], [9.309, 6.803, 6.039], [3.022, 1.022, 4.521], [10.98, 3.896, 4.527], [8.422, 3.544, 1.513], [0.124, 0.598, 5.614], [6.177, 5.997, 3.626], [0.716, 8.423, 0.13], [1.511, 6.435, 7.305], [1.493, 3.197, 7.884], [5.13, 2.749, 2.506], [4.368, 1.422, 7.668], [6.813, 0.841, 0.38], [6.504, 6.748, 0.036], [3.174, 4.877, 4.77], [10.815, 0.783, 2.033], [7.041, 3.86, 9.433], [9.386, 6.867, 2.327], [1.682, 0.109, 9.401], [5.045, 9.597, 2.24], [1.204, 8.341, 4.268]]}}, "structure_relaxed_by_dft": {"cubic_cell_side_angstrom": 11.019, "positions_angstrom": {"Al": [[9.527, 3.944, 7.267], [10.777, 2.893, 10.222], [3.078, 0.613, 1.139], [4.215, 9.646, 9.919], [6.504, 0.167, 6.057], [8.528, 9.4, 0.383]], "O": [[8.854, 4.595, 5.644], [4.517, 7.575, 1.184], [9.833, 4.709, 2.687], [1.581, 4.65, 3.323], [0.955, 6.93, 9.444], [5.508, 8.482, 9.813], [3.532, 7.445, 7.862], [1.936, 10.171, 5.287], [8.106, 10.502, 10.065], [7.49, 7.247, 4.908], [8.173, 2.178, 10.322], [7.292, 9.811, 5.269], [4.178, 2.871, 4.488], [9.848, 3.931, 9.134], [5.374, 5.277, 5.581], [6.743, 0.149, 7.79], [5.249, 8.45, 4.206], [3.026, 1.94, 9.245], [10.417, 5.574, 7.442], [0.299, 8.334, 6.654], [10.41, 7.151, 4.232], [8.078, 5.104, 11.015], [2.791, 5.596, 0.738], [3.256, 2.344, 1.332], [7.223, 9.769, 1.544], [5.837, 2.923, 0.342], [10.064, 9.437, 1.235], [4.49, 10.866, 0.183], [1.493, 4.542, 6.072], [10.538, 2.787, 0.932], [3.703, 10.381, 8.388], [7.279, 6.869, 2.059], [2.695, 8.949, 10.409], [2.094, 7.641, 2.279], [0.022, 1.516, 9.161], [10.701, 6.505, 0.673], [10.076, 10.775, 3.901], [3.237, 10.77, 2.671], [8.055, 2.954, 7.565], [2.584, 7.205, 5.368], [5.866, 0.732, 2.539], [1.297, 3.756, 10.3], [4.132, 5.721, 2.94], [4.751, 0.076, 5.805], [6.852, 3.943, 3.232], [8.59, 1.313, 1.888], [2.296, 1.541, 6.65], [1.461, 0.192, 0.54], [0.12, 9.529, 9.175], [8.321, 7.912, 10.494], [5.081, 5.401, 9.994], [10.596, 2.652, 6.547], [5.446, 3.373, 7.745], [9.153, 8.15, 7.919], [7.342, 5.958, 8.391], [9.897, 10.586, 7.169], [7.257, 1.421, 5.128], [0.812, 1.828, 3.865], [2.927, 4.926, 8.419], [5.872, 8.268, 6.795]], "Si": [[10.441, 9.159, 7.756], [6.462, 8.419, 5.289], [3.34, 6.658, 1.874]], "Y": [[6.845, 3.482, 5.735], [7.937, 0.053, 3.457], [3.168, 6.808, 9.879], [8.834, 1.112, 8.536], [9.64, 6.186, 9.571], [5.185, 5.82, 7.682], [7.215, 8.993, 8.59], [3.599, 3.641, 10.479], [3.658, 9.056, 6.423], [0.789, 4.658, 1.345], [9.292, 6.794, 6.052], [3.021, 1.02, 4.51], [10.973, 3.914, 4.535], [8.406, 3.531, 1.502], [0.138, 0.611, 5.626], [6.175, 5.992, 3.621], [0.711, 8.428, 0.132], [1.511, 6.442, 7.288], [1.484, 3.211, 7.884], [5.121, 2.756, 2.511], [4.352, 1.428, 7.641], [6.806, 0.838, 0.394], [6.507, 6.757, 0.04], [3.182, 4.879, 4.775], [10.817, 0.781, 2.038], [7.041, 3.862, 9.433], [9.389, 6.839, 2.344], [1.683, 0.112, 9.383], [5.041, 9.582, 2.237], [1.189, 8.349, 4.262]]}}, "run_times": ["melt and quench on the learned potential PET-MAD-S 1.6 (with VASP's single points, to correct its pressure), 6 runs (99 to 102 atoms): 6,520 to 7,647 s each on 4 vCPUs (AMD EPYC).", "r²SCAN+rVV10 relaxation in VASP, 6 runs (99 to 102 atoms): 320 to 2,005 s each on 16 vCPUs (AMD EPYC).", "r²SCAN response to a field in VASP, 4 runs (99 atoms): 2,064 to 2,628 s each on 16 vCPUs (AMD EPYC).", "r²SCAN+rVV10 force constants in VASP, 4 runs (99 atoms): 534 to 744 s each on 16 vCPUs (AMD EPYC).", "r²SCAN+rVV10 elastic constants in VASP, 6 runs (99 to 102 atoms): 775 to 1,832 s each on 16 vCPUs (AMD EPYC).", "HSE06 levels in VASP, 4 runs (99 atoms): 377 to 433 s each on 16 vCPUs (AMD EPYC).", "r²SCAN optical spectrum in VASP, 4 runs (99 atoms): 606 to 1,075 s each on 16 vCPUs (AMD EPYC, Intel Xeon)."]}